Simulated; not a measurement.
{"material": "amorphous Cu₆₆Ni₁₉P₁₅", "family": "amorphous metals", "design": {"base": "Cu", "second": "Ni", "second_percent": 19, "third": "P", "third_percent": 15, "fourth": null, "fourth_percent": 0}, "nominal_atomic_percent": {"Cu": 66.0, "Ni": 19.0, "P": 15.0}, "method": "One cell of this glass, which learned potentials quenched from the melt and DFT then relaxed. One cell's values scatter about the glass's. So fast a quench leaves more disorder than a real glass has, and the composition may really crystallise or unmix. VASP then calculated the cells in r²SCAN at one k-point, without spin. A cell counts as relaxed if no force is over 0.15 eV/Å. For the moduli, our DFT code relaxed the atoms of this cell further, to a tolerance of 0.01 eV/Å, in r²SCAN at one k-point, at VASP's volume and with spin treated as in VASP. No atom moved by more than 0.05 Å. Our DFT code then relaxed the atoms again under each of six strains, at ±1%. A cell gives no moduli if an atom then moves by over 0.15 Å. One k-point is coarse for a metal, so a finer mesh could move the moduli either way. The moduli are Voigt's averages, an upper bound. Neighbours are counted within the mean of their solid-angle shells (but within 0.4 Å of the sum of their covalent radii for a pair of B or P with B, Si, P or Ge), and their means are over the atoms. The mean bond length averages each kind of bond's median. The formation energy is from the elements' crystals and molecules, whose runs had their own cutoff and k-meshes, with no correction.", "check_against_measurements": {"summary": "Against measurements on amorphous metals, this method's mean error, and its root-mean-square error in a change, were: density 3% high and 9% (31 cases); Young's modulus 9% low and 17% (58 cases, and 2 with no value). Over amorphous materials of all sorts, they were 1% high and 2% for 50 bond lengths, and 1% high and 13% for 53 coordination numbers. No formation energy or thermal conductivity was compared. Magnetisations were compared almost only for alloys rich in Fe, Co and Ni. The spins start parallel, so a dilute alloy can keep a moment here and really be no ferromagnet, as Co₄₅Y₅₅ did, with 0.12 T. Moduli for which DFT relaxed the atoms under strain, as here, weren't compared with measurements. In those that were, a learned potential proposed how the atoms shift, which relaxes them less fully, and so gives stiffer values. So this record's method is probably further below measured moduli, on average, than that comparison shows.", "properties": {"density": {"bar": "missed, with an error in a change of 9%, against a bar of 5.5% and 80% for predicting no change", "least_change_taken_as_resolved": "10%"}, "Young's modulus": {"bar": "unchecked", "least_change_taken_as_resolved": "22%"}}}, "atoms_in_the_cell": {"Cu": 67, "Ni": 19, "P": 15}, "density_g_per_cm3": 8.219, "youngs_modulus_gpa": 92.254, "mean_coordination": 11.723, "mean_bond_length_angstrom": 2.52, "formation_energy_ev_per_atom": -0.07, "bulk_modulus_gpa": 152.933, "shear_modulus_gpa": 32.961, "failures": [], "structure_from_the_learned_potential": {"cubic_cell_side_angstrom": 10.545, "positions_angstrom": {"Cu": [[5.934, 1.991, 6.389], [10.219, 8.127, 2.388], [3.216, 9.7, 5.425], [7.95, 4.544, 10.342], [1.408, 5.497, 10.058], [1.85, 10.505, 0.965], [9.989, 7.831, 6.563], [5.624, 4.74, 9.691], [4.76, 6.09, 7.324], [7.313, 10.308, 1.125], [7.486, 2.78, 4.222], [9.708, 6.407, 0.257], [9.773, 5.325, 8.658], [8.773, 1.025, 2.863], [1.688, 4.242, 1.817], [9.691, 2.06, 4.987], [1.765, 1.993, 2.764], [6.857, 2.627, 9.008], [8.783, 7.783, 8.793], [8.222, 0.454, 9.373], [4.126, 8.919, 7.935], [8.056, 6.477, 2.153], [5.753, 1.201, 0.156], [3.783, 4.046, 0.511], [1.093, 3.834, 4.438], [1.406, 5.483, 7.43], [9.028, 4.566, 4.512], [2.119, 2.38, 0.219], [2.199, 3.132, 6.691], [5.634, 5.775, 1.3], [2.921, 5.346, 5.474], [5.742, 9.184, 10.059], [6.279, 1.204, 2.637], [10.234, 5.509, 2.659], [8.302, 1.276, 6.989], [4.348, 2.445, 9.094], [3.748, 0.955, 7.003], [5.926, 0.37, 8.385], [0.265, 1.498, 7.153], [4.65, 0.967, 4.517], [5.204, 4.369, 5.472], [9.202, 2.828, 8.727], [4.946, 7.742, 5.598], [9.051, 7.149, 4.366], [1.616, 1.156, 5.08], [0.989, 3.475, 8.792], [9.535, 10.048, 5.197], [0.42, 10.397, 3.114], [10.203, 3.802, 0.336], [7.29, 5.569, 8.15], [5.593, 10.027, 6.229], [0.469, 6.01, 5.248], [8.22, 2.097, 0.609], [7.042, 6.885, 10.186], [7.754, 3.655, 6.591], [8.2, 4.096, 2.136], [5.706, 9.447, 3.759], [6.347, 7.91, 7.869], [4.014, 1.994, 1.857], [6.074, 3.372, 1.224], [3.895, 4.714, 2.941], [3.318, 2.977, 4.576], [3.721, 0.127, 9.801], [8.223, 9.235, 3.238], [10.267, 3.851, 6.608], [3.314, 4.638, 8.697], [7.325, 0.471, 4.827]], "Ni": [[7.409, 8.564, 5.556], [1.9, 9.955, 8.225], [9.968, 9.865, 7.919], [0.705, 7.59, 8.696], [6.372, 8.156, 1.763], [2.487, 8.35, 10.322], [4.475, 10.105, 1.668], [4.61, 6.975, 9.697], [9.716, 10.161, 0.833], [2.46, 8.527, 2.416], [0.928, 8.412, 4.521], [2.218, 7.747, 6.589], [6.934, 6.104, 5.762], [0.287, 1.075, 9.685], [6.456, 5.074, 3.493], [1.923, 6.154, 3.302], [10.141, 3.045, 2.763], [4.576, 7.145, 3.146], [3.202, 6.248, 1.13]], "P": [[7.862, 9.559, 7.452], [4.335, 8.057, 1.064], [0.49, 9.381, 9.842], [8.423, 8.352, 0.769], [1.192, 6.864, 1.346], [0.001, 1.602, 1.27], [8.948, 5.81, 6.521], [2.24, 1.586, 8.579], [5.365, 3.106, 3.534], [6.65, 7.256, 3.887], [2.911, 0.06, 3.178], [2.804, 6.975, 8.533], [5.491, 3.91, 7.609], [0.969, 9.727, 6.272], [2.942, 7.519, 4.529]]}}, "structure_relaxed_by_dft": {"cubic_cell_side_angstrom": 10.565, "positions_angstrom": {"Cu": [[5.935, 1.984, 6.428], [10.271, 8.133, 2.396], [3.259, 9.739, 5.402], [7.956, 4.595, 10.435], [1.377, 5.51, 10.099], [1.835, 10.538, 0.97], [10.1, 7.865, 6.484], [5.622, 4.766, 9.702], [4.772, 6.053, 7.311], [7.318, 10.324, 1.172], [7.346, 2.832, 4.374], [9.728, 6.549, 0.223], [9.779, 5.26, 8.742], [8.695, 1.163, 2.837], [1.734, 4.26, 1.881], [9.64, 2.065, 4.989], [1.769, 1.966, 2.746], [6.869, 2.644, 9.044], [8.782, 7.621, 8.58], [8.257, 0.415, 9.42], [4.126, 8.954, 7.963], [8.057, 6.377, 2.117], [5.768, 1.171, 0.14], [3.786, 4.05, 0.534], [1.083, 3.801, 4.497], [1.42, 5.522, 7.414], [9.006, 4.586, 4.521], [2.07, 2.418, 0.217], [2.247, 3.143, 6.703], [5.65, 5.777, 1.286], [2.924, 5.348, 5.441], [5.766, 9.206, 10.085], [6.245, 1.233, 2.633], [10.258, 5.492, 2.625], [8.307, 1.232, 7.019], [4.35, 2.466, 9.139], [3.775, 0.9, 7.067], [5.953, 0.373, 8.404], [0.25, 1.48, 7.151], [4.685, 0.976, 4.539], [5.24, 4.32, 5.466], [9.233, 2.78, 8.785], [5.0, 7.723, 5.608], [9.059, 7.152, 4.33], [1.612, 1.181, 5.07], [0.998, 3.482, 8.8], [9.55, 10.096, 5.298], [0.302, 10.473, 3.135], [10.234, 3.824, 0.361], [7.278, 5.579, 8.163], [5.634, 10.024, 6.246], [0.469, 6.011, 5.204], [8.216, 2.113, 0.564], [7.108, 6.939, 10.199], [7.811, 3.651, 6.693], [8.177, 3.952, 2.233], [5.761, 9.472, 3.756], [6.324, 7.885, 7.888], [3.986, 1.941, 1.749], [6.082, 3.362, 1.162], [3.909, 4.827, 3.006], [3.318, 2.979, 4.539], [3.722, 0.134, 9.817], [8.318, 9.323, 3.26], [10.308, 3.838, 6.631], [3.293, 4.686, 8.754], [7.344, 0.473, 4.821]], "Ni": [[7.488, 8.581, 5.599], [1.886, 9.959, 8.268], [9.942, 9.856, 7.932], [0.701, 7.599, 8.684], [6.409, 8.136, 1.776], [2.449, 8.348, 10.376], [4.502, 10.108, 1.672], [4.629, 6.987, 9.716], [9.742, 10.161, 0.825], [2.458, 8.59, 2.405], [0.968, 8.486, 4.5], [2.235, 7.823, 6.59], [7.069, 6.059, 5.744], [0.305, 1.041, 9.686], [6.451, 5.099, 3.507], [1.905, 6.237, 3.285], [10.225, 3.052, 2.78], [4.584, 7.199, 3.132], [3.223, 6.257, 1.113]], "P": [[7.808, 9.553, 7.557], [4.349, 8.079, 1.058], [0.46, 9.37, 9.84], [8.434, 8.383, 0.869], [1.222, 6.918, 1.326], [10.505, 1.613, 1.238], [9.072, 5.825, 6.603], [2.248, 1.597, 8.584], [5.309, 3.147, 3.42], [6.664, 7.275, 3.909], [2.942, 0.082, 3.168], [2.818, 7.028, 8.55], [5.52, 3.905, 7.626], [1.004, 9.786, 6.293], [2.977, 7.551, 4.544]]}}, "run_times": ["tight r²SCAN relaxation in our DFT code, 6 runs (99 to 101 atoms): 23 to 50 s each on 16 vCPUs (AMD EPYC).", "r²SCAN relaxations in our DFT code at a strain of each sign, 24 runs (99 to 101 atoms): 38 to 102 s each on 16 vCPUs (AMD EPYC)."]}